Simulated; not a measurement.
{"formula": "TmAgTe2", "space_group": "P-42_1m", "property": "dielectric response", "method": {"name": "r²SCAN perturbation theory for the field, and r²SCAN+rVV10 finite displacements for the vibrations, at 0 K", "program": "our DFT code", "known_error": "In our tests against measurements, in r²SCAN, electronic permittivities over 5, in transition metals' compounds, were typically 16% too high (12 crystals), and static ones under 20 in those compounds were 13% off (10, mostly measured at room temperature), but no tested crystal had 4f in the core without being an oxide."}, "notes": ["In our tests on crystals that have gaps under 1.5 eV and no Pb or Bi, the electronic permittivity was up to 40% off.", "The indices and the reflectance, at normal incidence, hold well below the gap and above the vibrations, and the polarisability is by Clausius and Mossotti's relation. A single permittivity is a mean over directions, and the single index and the reflectance follow from the mean electronic permittivity. The principal indices are listed lowest first, and the birefringence is their spread.", "Tensors have x along a and y in the plane of a and b, and a Born tensor is that of the atom at its site's listed position, with a row for each direction of the field.", "The listed frequencies are harmonic, at Γ and transverse, with each degenerate set given once. Stability away from Γ wasn't calculated.", "The static permittivity is for a cell that keeps its shape, so it leaves out any part from a piezoelectric strain.", "The values leave out spin–orbit coupling.", "The remaining notes are on the crystal's structure and ground state.", "Tm is calculated as trivalent, with its 4f electrons held in the core, so their moment and levels are left out. Its PAW file is pslibrary's, regenerated with an added f projector that was set by agreement with VASP.", "Tm's empty 4f level may really lie below the conduction band, and narrow the gap.", "r²SCAN+rVV10 puts Cu's and Ag's filled d levels too high, so such a compound's gap is typically 0.6 to 1.1 eV too narrow, and can close.", "The ground state's values with spin–orbit coupling are our DFT code's without it, plus the changes that VASP finds in r²SCAN, since our DFT code can't add it with our PAW files that hold 4f electrons in the core."], "caution": "Some of these results are doubtful; see the notes after them.", "structure": {"cell": {"a": 7.041, "c": 4.57}, "sites": [["Ag", "2a", 0, 0, 0], ["Tm", "2c", 0, 0.5, 0.1973], ["Te", "4e", 0.2023, 0.7023, 0.7096]], "relaxed_in": "r²SCAN+rVV10", "starting_structure": "a calculated one from the Materials Project"}, "values": {"static_permittivity": 17.5, "electronic_permittivity": 9.86, "ionic_permittivity": 7.61, "refractive_index": 3.14, "principal_refractive_indices": [3.051, 3.185, 3.185], "birefringence": 0.134, "reflectance_below_the_gap": 0.267, "electronic_polarisability_Å3_per_formula_unit": 20.2, "static_permittivity_tensor": [[17.9, 0, 0], [0, 17.9, 0], [0, 0, 16.6]], "electronic_permittivity_tensor": [[10.1, 0, 0], [0, 10.1, 0], [0, 0, 9.31]], "born_charges_e": [{"site": "Ag", "mean": 0.99, "tensor": [[1.11, 0.09, 0], [-0.09, 1.11, 0], [0, 0, 0.75]]}, {"site": "Tm", "mean": 4.29, "tensor": [[4.19, -0.28, 0], [-0.28, 4.19, 0], [0, 0, 4.5]]}, {"site": "Te", "mean": -2.64, "tensor": [[-2.65, -0.94, -0.1], [-0.94, -2.65, -0.1], [0.01, 0.01, -2.62]]}], "infrared_active_frequencies_cm-1": [38, 69, 77, 103, 116, 117, 128, 143, 154], "permittivity_that_each_adds": [0.86, 0.03, 0.04, 0.0, 2.86, 2.32, 0.01, 1.42, 0.07], "other_optical_frequencies_cm-1": [41, 57, 89, 116, 130, 133], "highest_polar_longitudinal_frequency_cm-1": 167}, "ground_state": {"method": "r²SCAN+rVV10", "program": "our DFT code", "energy_above_hull_meV_per_atom": 0, "magnetic_order_without_4f_moments": "none"}, "repeats": [{"of": "the dielectric response", "report": ["VASP calculated the response to a field from finite fields, and the vibrations at Γ from displacements in r²SCAN+rVV10, for the crystal as our DFT code relaxed it.", "Electronic permittivity ε∞, with the ions held: 10.21 in the plane of a and b and 9.36 along c, with a mean of 9.93. Well below the gap and above the vibrations, the mean gives a refractive index of 3.151, and the birefringence is 0.136, with the lower index for a field along c.", "Born charges in e, as means over directions: Ag +0.98 (principal values +0.74, +1.10 and +1.10), Tm +4.28, Te −2.63 (principal values −3.58, −2.61 and −1.70).", "Static permittivity, with the ions free and the cell held: 18.0 in the plane of a and b and 16.5 along c, with a mean of 17.5. Of the 7.59 that the ions add to the mean, 2.85 comes from the vibration at 116 cm⁻¹ (kinetic energy 52% Te, 35% Ag and 13% Tm), 2.29 from that at 117 cm⁻¹ (51% Te and 45% Tm) and 1.41 from that at 144 cm⁻¹ (71% Te and 24% Tm). The lowest vibration that adds 0.1 or more is at 38 cm⁻¹ (41% Ag, 30% Tm and 29% Te), and adds 0.89. The polar vibrations' mean frequency, weighted by what each adds and taken over inverse squares, is 84 cm⁻¹.", "Optical vibrations at Γ, without the longitudinal shift, in cm⁻¹: 38* (×2), 40, 56, 69* (×2), 77*, 89, 103* (×2), 116* (×2), 116, 117*, 128* (×2), 130, 133, 144* (×2), 155*. Those marked * are infrared-active. The lowest one's kinetic energy is 41% Ag, 30% Tm and 29% Te, and the highest one's 97% Te. With the field that a long polar wave brings, the highest frequency in any direction is 167 cm⁻¹, and that vibration's kinetic energy is 60% Te and 40% Tm.", "VASP's response to a field is on a fixed k-mesh, and unlike our DFT code's has no test of its own error. We set its finite fields up to 2.5 times as strong as those from which VASP warns of tunnelling.", "The f projector that our DFT code uses for Tm was set by agreement with VASP, so the two codes aren't wholly independent here."]}], "notes_on_the_results": {"notes": ["The least direct gap is only 1.09 eV in r²SCAN+rVV10, whose gaps are usually too narrow, so the electronic permittivity and the figures that grow with it may be too large. In our tests r²SCAN's ε∞ was 7% above measurement in GaAs, but 29% in Cu₂O, whose band edge has d states.", "Of the 7.61 that the ions add to the mean permittivity, 2.86 comes from the vibration at 116 cm⁻¹ (kinetic energy 52% Te, 34% Ag and 14% Tm), 2.32 from that at 117 cm⁻¹ (51% Te and 45% Tm) and 1.42 from that at 143 cm⁻¹ (71% Te and 24% Tm). The lowest vibration that adds 0.1 or more is at 38 cm⁻¹ (42% Ag, 30% Tm and 29% Te), and adds 0.86. The polar vibrations' mean frequency, weighted by what each adds and taken over inverse squares, is 85 cm⁻¹.", "The lowest optical vibration's kinetic energy is 42% Ag, 30% Tm and 29% Te, and the highest one's 97% Te."]}, "run_times": {"this_property": ["Our DFT code, r²SCAN+rVV10 finite-difference Γ-point phonons with their ground state (8 atoms, 175 k-points): 3.2 min on 16 vCPUs (AMD EPYC).", "Our DFT code, r²SCAN DFPT permittivity and Born charges with their ground state (8 atoms, 175 k-points, 1,400-point k-mesh for the field's response in a reduced basis): 2.9 min on 16 vCPUs (AMD EPYC).", "Together these used 97 vCPU-minutes."]}}